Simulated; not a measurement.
{"formula": "Ti6Rh5Ge", "space_group": "Immm", "property": "Bader charges", "method": {"name": "r²SCAN, with Bader's analysis of the density", "program": "our DFT code", "known_error": "In our tests on over 100 crystals, our DFT code's and VASP's mean charges of an element differed by 0.01 e in the median, and by about 0.3 e at most, in perchlorates, where our DFT code's match a calculation with all the electrons."}, "notes": ["Sites are numbered by element in the order of the structure's list, and are given only where an element's atoms differ by 0.05 e or more.", "A Bader charge is not an oxidation state: in a salt it's usually smaller, and in an alloy it also counts how the atoms share the space.", "Our own script averages the atoms' charges, and gives any maximum of the density on a bond between two like atoms of a non-metal or metalloid to those atoms.", "Electrons between the atoms, as in an electride, count as an atom's unless the density has a maximum there."], "caution": "The crystal's structure or ground state is in some doubt; see the notes after the results.", "structure": {"cell": {"a": 4.067, "b": 7.194, "c": 12.141}, "sites": [["Ti", "4g", 0, 0.2418, 0], ["Ti", "8l", 0, 0.2559, 0.3321], ["Rh", "2b", 0, 0.5, 0.5], ["Rh", "4i", 0, 0, 0.1699], ["Rh", "4j", 0.5, 0, 0.3389], ["Ge", "2c", 0.5, 0.5, 0]], "relaxed_in": "r²SCAN", "starting_structure": "a calculated one from the Alexandria database"}, "values": {"mean_charges_e": {"Ti": 1.34, "Rh": -1.41, "Ge": -1.0}, "charges_of_unlike_sites_e": {"Rh1": -1.47, "Rh2": -1.35, "Rh3": -1.43}, "mean_basin_volumes_Å3": {"Ti": 10.0, "Rh": 19.8, "Ge": 18.7}}, "ground_state": {"method": "r²SCAN", "program": "our DFT code", "energy_above_hull_meV_per_atom": 90, "magnetic_order": "antiferromagnetic"}, "notes_on_the_results": {"notes": ["The remaining notes are on the crystal's structure and ground state.", "DFT often gives a metal weak moments that the real one lacks, so this one's may not be real."]}, "run_times": {"this_property": ["Our DFT code, r²SCAN single point with Bader charges (12 atoms, 480 k-points, spin-polarised): 1.9 min on 16 vCPUs (Intel Xeon)."]}}